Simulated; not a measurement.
{"formula": "C10H22Br2N4O2", "space_group": "P-1", "property": "band gap under pressure", "method": {"name": "r²SCAN+rVV10, from cells of slightly less and more volume with the shape and atoms relaxed, at 0 K", "program": "dft", "known_error": "In our tests of r²SCAN on nine mostly stiff crystals without moments, the gap's dE/d ln V was on average 1.0 eV from the measured one and its dE/dP 7 meV per GPa, though a soft crystal's error per GPa can be many times that."}, "notes": ["Its molecules, chains or layers are only weakly bound to one another, so the modulus, and any slope per GPa, is rough.", "The remaining notes are on the crystal's structure and ground state.", "In a crystal of molecules, the gap in r²SCAN+rVV10 was typically 35 to 45% narrower than by G₀W₀ in our tests."], "caution": "Some of these results are doubtful; see the notes after them.", "structure": {"cell": {"a": 5.119, "b": 8.01, "c": 9.551, "alpha": 108.41, "beta": 103.66, "gamma": 98.34}, "sites": [["C", "2i", 0.0424, 0.1527, 0.336], ["C", "2i", 0.1655, 0.0221, 0.7005], ["C", "2i", 0.2468, 0.1416, 0.8688], ["C", "2i", 0.3215, 0.7144, 0.788], ["C", "2i", 0.3966, 0.6307, 0.9097], ["H", "2i", 0.0224, 0.8216, 0.8804], ["H", "2i", 0.0685, 0.2466, 0.4521], ["H", "2i", 0.0969, 0.3749, 0.2687], ["H", "2i", 0.0629, 0.0985, 0.6365], ["H", "2i", 0.2436, 0.1279, 0.3298], ["H", "2i", 0.2189, 0.5281, 0.8982], ["H", "2i", 0.3161, 0.6222, 0.6746], ["H", "2i", 0.3452, 0.9982, 0.6614], ["H", "2i", 0.3668, 0.7633, 0.136], ["H", "2i", 0.4727, 0.841, 0.8193], ["H", "2i", 0.4394, 0.4372, 0.113], ["O", "2i", 0.0752, 0.1483, 0.9419], ["N", "2i", 0.0421, 0.7526, 0.7733], ["N", "2i", 0.49, 0.7627, 0.0665], ["Br", "2i", 0.2895, 0.665, 0.3601]], "relaxed_in": "r²SCAN+rVV10", "starting_structure": "a measured one from the Crystallography Open Database"}, "values": {"gap_slope_with_pressure_meV_per_GPa": null, "gap_slope_with_log_volume_eV": null, "least_direct_gap_slope_with_log_volume_eV": 0.13, "hydrostatic_bulk_modulus_GPa": 17.7}, "ground_state": {"method": "r²SCAN+rVV10", "program": "dft", "energy_above_hull_meV_per_atom": 116, "band_gap_eV": 4.76, "magnetic_order": "none"}, "notes_on_the_results": {"notes": ["With 2% less and more volume (steps of 0.02 in ln V), and the shape and atoms relaxed, the pressure changes by +0.39 and −0.32 GPa, which is a bulk modulus of 17.7 GPa. Each 1% of volume changes a by 0.54%, b by 0.33% and c by 0.21%, and the angles too.", "The r²SCAN+rVV10 gap changes by +2 meV when squeezed and by −10 meV when stretched. Those make no single slope. The squeezed side alone gives a dE/d ln V of −0.09 eV and the stretched side −0.51, and neither counts as a result.", "The least direct gap changes by −4 meV when squeezed and by +2 meV when stretched, so its dE/d ln V is 0.13 eV and its dE/dP is −7.6 meV per GPa.", "A slope of under 1 eV in the volume is within the method's error, so even its sign is unsure."]}, "run_times": {"this_property": ["r²SCAN+rVV10 relaxation in a fixed cell, 11 runs (40 atoms, 128 k-points): from 11 s (1 step) to 87 s (10 steps) on 16 vCPUs, summing to 6.8 min.", "r²SCAN+rVV10 single point with band energies, 3 runs (40 atoms, 36 k-points): from 8 s to 11 s (both of those: bands at 76 k-points) on 16 vCPUs, summing to 29 s.", "Together these used 1.9 vCPU-hours."]}}